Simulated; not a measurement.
{"formula": "Ir6In5B2", "space_group": "P-62m", "property": "Bader charges", "method": {"name": "r²SCAN, with Bader's analysis of the density", "program": "our DFT code", "known_error": "In our tests on over 100 crystals, our DFT code's and VASP's mean charges of an element differed by 0.01 e in the median, and by about 0.3 e at most, in perchlorates, where our DFT code's match a calculation with all the electrons."}, "notes": ["Sites are numbered by element in the order of the structure's list, and are given only where an element's atoms differ by 0.05 e or more.", "A Bader charge is not an oxidation state: in a salt it's usually smaller, and in an alloy it also counts how the atoms share the space.", "Our own script averages the atoms' charges, and gives any maximum of the density on a bond between two like atoms of a non-metal or metalloid to those atoms.", "Electrons between the atoms, as in an electride, count as an atom's unless the density has a maximum there.", "The values leave out spin–orbit coupling."], "structure": {"cell": {"a": 6.658, "c": 5.613}, "sites": [["Ir", "6i", 0.2512, 0, 0.2432], ["In", "2c", "1/3", "2/3", 0], ["In", "3g", 0.5931, 0, 0.5], ["B", "1a", 0, 0, 0], ["B", "1b", 0, 0, 0.5]], "relaxed_in": "r²SCAN", "starting_structure": "a calculated one, made by putting other elements into a structure from the Materials Project or the Crystallography Open Database and relaxing it with the learned potential PET-OMat"}, "values": {"mean_charges_e": {"Ir": -0.74, "In": 0.8, "B": 0.23}, "charges_of_unlike_sites_e": {"In1": 0.77, "In2": 0.82}, "mean_basin_volumes_Å3": {"Ir": 19.7, "In": 17.0, "B": 6.1}}, "ground_state": {"method": "r²SCAN", "program": "our DFT code", "energy_above_hull_meV_per_atom": 26, "magnetic_order": "none"}, "run_times": {"this_property": ["Our DFT code, r²SCAN single point with Bader charges (13 atoms, 576 k-points): 65 s on 4 vCPUs (AMD EPYC)."]}}